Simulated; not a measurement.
{"formula": "Nd3MoO7", "space_group": "P2_12_12_1", "property": "electric field gradients and quadrupole couplings", "method": {"name": "r²SCAN+U (U = 2.7 eV on Mo)", "program": "our DFT code", "known_error": "In our tests on 74 crystals, none a known magnet or with a U, 83 quadrupole couplings lay typically 10% from the measured ones, but small ones can be far off, and in four salts with nearly degenerate d orbitals Fe's Mössbauer splittings were mostly 1.6 to 3 times too large."}, "notes": ["The gradients are for atoms at rest. Vzz is the tensor's principal value of largest size. A coupling is the size of eQVzz/h, for the isotope's tabulated quadrupole moment Q (Stone, IAEA, INDC(NDS)-0833, 2021). A site's number counts its element's sites in the structure's order.", "The gradients are those of the magnetic state, whose order, uneven filling of the orbitals or slight distortion can give a site a gradient or an asymmetry that the structure's symmetry forbids. Where it makes a site's atoms differ, the largest is given. An NQR line leaves out the hyperfine field of that order, which would split it.", "Any hyperfine field from the 4f moments of Nd is left out.", "The remaining notes are on the crystal's structure and ground state.", "Nd is calculated as trivalent, with its 4f electrons held in the core, so their moment and levels are left out. Its PAW file is pslibrary's, regenerated with an added f projector that was set by agreement with VASP.", "The gap in r²SCAN+U may be too narrow, but a U on Mo or W can also open a gap in a crystal that is really a metal.", "r²SCAN+U can choose the wrong magnetic order, or give one to a crystal that really has none.", "A U can give moments to a compound with one d electron that really has none, as it does the metal SrVO₃, and VO₂, whose ions really pair."], "caution": "Some of these results are doubtful; see the notes after them.", "structure": {"cell": {"a": 7.596, "b": 7.631, "c": 10.868}, "sites": [["Nd", "4a", 0.0047, 0.0414, 0.2838], ["Nd", "4a", 0.0037, 0.5559, 0.7703], ["Nd", "4a", 0.237, 0.2096, 0.0048], ["Mo", "4a", 0.2497, 0.2541, 0.4996], ["O", "4a", 0.001, 0.2876, 0.8676], ["O", "4a", 0.005, 0.6656, 0.9938], ["O", "4a", 0.0153, 0.7555, 0.3673], ["O", "4a", 0.196, 0.3752, 0.3572], ["O", "4a", 0.2157, 0.4392, 0.6229], ["O", "4a", 0.2135, 0.9273, 0.1226], ["O", "4a", 0.2106, 0.9604, 0.8778]], "relaxed_in": "r²SCAN+U (U = 2.7 eV on Mo)", "starting_structure": "a calculated one from the Materials Project"}, "values": {"sites": {"Nd1": {"Vzz_1e21_V_per_m2": null}, "Nd2": {"Vzz_1e21_V_per_m2": null}, "Nd3": {"Vzz_1e21_V_per_m2": null}, "Mo": {"Vzz_1e21_V_per_m2": -3.61, "asymmetry": 0.45, "isotope": "95Mo", "quadrupole_coupling_size_MHz": 1.92, "highest_NQR_line_MHz": 0.556}, "O1": {"Vzz_1e21_V_per_m2": 2.1, "asymmetry": 0.71, "Vzz_axis": "at 84° to its shortest bond (to Nd)", "isotope": "17O", "quadrupole_coupling_size_MHz": 1.3, "highest_NQR_line_MHz": 0.362}, "O2": {"Vzz_1e21_V_per_m2": -4.16, "asymmetry": 0.78, "Vzz_axis": "at 75° to its shortest bond (to Mo)", "isotope": "17O", "quadrupole_coupling_size_MHz": 2.58, "highest_NQR_line_MHz": 0.707}, "O3": {"Vzz_1e21_V_per_m2": 1.2, "asymmetry": 0.89, "Vzz_axis": "at 81° to its shortest bond (to Nd)", "isotope": "17O", "quadrupole_coupling_size_MHz": 0.746, "highest_NQR_line_MHz": 0.201}, "O4": {"Vzz_1e21_V_per_m2": -2.28, "asymmetry": 0.65, "Vzz_axis": "at 46° to its shortest bond (to Mo)", "isotope": "17O", "quadrupole_coupling_size_MHz": 1.41, "highest_NQR_line_MHz": 0.396}, "O5": {"Vzz_1e21_V_per_m2": -3.97, "asymmetry": 0.56, "Vzz_axis": "at 87° to its shortest bond (to Mo)", "isotope": "17O", "quadrupole_coupling_size_MHz": 2.46, "highest_NQR_line_MHz": 0.699}, "O6": {"Vzz_1e21_V_per_m2": 1.05, "asymmetry": 0.47, "Vzz_axis": "at 29° to its shortest bond (to Mo)", "isotope": "17O", "quadrupole_coupling_size_MHz": 0.653, "highest_NQR_line_MHz": 0.188}, "O7": {"Vzz_1e21_V_per_m2": 3.28, "asymmetry": 0.4, "Vzz_axis": "towards a neighbouring Mo", "isotope": "17O", "quadrupole_coupling_size_MHz": 2.03, "highest_NQR_line_MHz": 0.591}}}, "ground_state": {"method": "r²SCAN+U", "program": "our DFT code", "energy_above_hull_meV_per_atom": 0, "magnetic_order_without_4f_moments": "antiferromagnetic"}, "notes_on_the_results": {"notes": ["In 10²¹ V/m², Vzz comes out as +15.9 (asymmetry 0.91) at Nd1, −20.1 (asymmetry 0.33) at Nd2 and +20.9 (asymmetry 0.70) at Nd3. That isn't given as a value, since the 4f electrons are frozen as a round shell, which leaves out their own gradient.", "By Löwdin's projections, O2's p orbital along the axis of Vzz holds 1.74 electrons, and the two across it 1.62 each on average; O5's p orbital along the axis of Vzz holds 1.71 electrons, and the two across it 1.63 each on average; O7's p orbital along the axis of Vzz holds 1.62 electrons, and the two across it 1.69 each on average. These counts move charge from anions to cations, so they compare only between sites with like neighbours, and to about 0.03 electron. In our tests an imbalance of under 0.2 electron followed the gradient poorly.", "Where the asymmetry is near 1, Vzz's sign and axis say little.", "The remaining notes are on the crystal's structure and ground state.", "The electrons with a U may settle in several states, and this is the lowest that a search found in this cell."]}, "run_times": {"this_property": ["Our DFT code, r²SCAN+U single point with electric field gradients (44 atoms, 72 k-points, spin-polarised): 3.8 min on 16 vCPUs (AMD EPYC).", "Our DFT code, r²SCAN+U single point (44 atoms, 72 k-points, spin-polarised): 3.5 min on 16 vCPUs (AMD EPYC).", "Together these used 2.0 vCPU-hours."]}}